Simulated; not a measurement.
{"formula": "AgPaCl6", "space_group": "C2/m", "property": "Bader charges", "method": {"name": "r²SCAN+rVV10, with Bader's analysis of the density", "program": "our DFT code", "known_error": "In our tests on over 100 crystals, our DFT code's and VASP's mean charges of an element differed by 0.01 e in the median, and by about 0.3 e at most, in perchlorates, where our DFT code's match a calculation with all the electrons."}, "notes": ["A Bader charge is not an oxidation state: in a salt it's usually smaller, and in an alloy it also counts how the atoms share the space.", "Our own script averages the atoms' charges, and gives any maximum of the density on a bond between two like atoms of a non-metal or metalloid to those atoms.", "The values leave out spin–orbit coupling.", "The remaining notes are on the crystal's structure and ground state.", "Few compounds of Pa have been made, so a missing competing phase is likelier than usual.", "Where empty 5f levels set the gap, that in r²SCAN+rVV10 can be far narrower than a hybrid functional's, and we haven't tested it against measurement.", "With spin–orbit coupling a gap in r²SCAN+rVV10 is usually too narrow, so it needn't be nearer the real one than the gap without."], "structure": {"cell": {"a": 6.542, "b": 11.027, "c": 6.459, "beta": 109.96}, "sites": [["Ag", "2a", 0, 0, 0], ["Pa", "2d", 0, 0.5, 0.5], ["Cl", "4i", 0.2562, 0, 0.7328], ["Cl", "8j", 0.2342, 0.3327, 0.7456]], "relaxed_in": "r²SCAN+rVV10", "starting_structure": "a calculated one from the Open Quantum Materials Database"}, "values": {"mean_charges_e": {"Ag": 0.66, "Pa": 2.66, "Cl": -0.55}, "mean_basin_volumes_Å3": {"Ag": 18.8, "Pa": 17.6, "Cl": 30.3}}, "ground_state": {"method": "r²SCAN+rVV10", "program": "our DFT code", "energy_above_hull_meV_per_atom": 0, "magnetic_order": "none"}, "run_times": {"this_property": ["Our DFT code, r²SCAN+rVV10 single point with Bader charges (8 atoms, 192 k-points): 53 s on 4 vCPUs (Intel Xeon)."]}}